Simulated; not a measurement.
{"formula": "Ti3SnO8", "space_group": "Immm", "property": "point defect", "of": {"defect": "O vacancy", "site": ["O", "4i", 0, 0, 0.3072]}, "method": {"name": "HSE06 supercell at one k-point, with the atoms held where r²SCAN left them after a search in PBEsol, and corrected for its size", "program": "VASP 6.6.1, with our DFT code for the band gap and the permittivities, and pydefect 0.10.1 for the correction", "known_error": "Seven anion vacancies' levels were 0.5 eV from measured ones on average."}, "notes": ["In such a compound of Ti, HSE06's gap may be too wide as well as too narrow, and the levels' depths err with it.", "The remaining notes are on the crystal's structure and ground state.", "Another structure of this formula, one from Alexandria in space group P2, lies 14 meV per atom below the crystal.", "The gap in r²SCAN is typically 20 to 30% too narrow, by our tests."], "caution": "Some of these results are doubtful; see the notes after them.", "structure": {"cell": {"a": 6.032, "b": 6.565, "c": 6.568}, "sites": [["Ti", "2a", 0, 0, 0], ["Ti", "4f", 0.2513, 0.5, 0], ["Sn", "2b", 0, 0.5, 0.5], ["O", "4i", 0, 0, 0.3072], ["O", "4j", 0.5, 0, 0.3105], ["O", "8n", 0.2384, 0.1997, 0]], "relaxed_in": "r²SCAN", "starting_structure": "an ordered model of a disordered alloy, made by putting other elements into a structure from the Materials Project or the Crystallography Open Database and relaxing it with the learned potential PET-OMat"}, "values": {"host_band_gap_eV": 3.38, "stable_charges": null, "transition_levels": [{"charges": "+2/+1", "above_valence_band_eV": null, "below_conduction_band_eV": null}, {"charges": "+1/0", "above_valence_band_eV": null, "below_conduction_band_eV": null}]}, "ground_state": {"method": "r²SCAN", "program": "our DFT code", "energy_above_hull_meV_per_atom": 37, "magnetic_order": "none"}, "notes_on_the_results": {"notes": ["By its imaginary polar vibration the perfect crystal would distort at 0 K, and these numbers are for the undistorted form.", "Charges from +2 to 0 were calculated, in a supercell of 96 atoms whose images lie 11.1 Å apart. There, at one mean-value k-point, away from Γ, VASP relaxed seven defect structures with PBEsol, and then, with r²SCAN, the best at each charge that the defect held. A relaxation stops, often at its first step in the second functional, once it is predicted to gain under 4 meV more in the first or 8 meV in the second, and that gain is counted. One that runs out of steps may have up to 50 meV left. The size correction (after Kumagai and Oba) uses a static permittivity taken as 162 to over 200 by axis. In our DFT code's perturbation theory with r²SCAN a polar vibration is imaginary, at 58i cm⁻¹, so the crystal has no static permittivity of its own, and that vibration is taken as real and very soft. Of three sites it is on the one that is lowest at a charge of +2, by 0.31 and 0.68 eV in PBEsol. Its other charges were started only there, and on another site its levels may differ.", "VASP then ran HSE06 on two of the defect's structures and on the perfect cell, with the atoms held. Those are the states that were stable in r²SCAN or might become so, and the hybrid hasn't tested any other charge. The valence-band top is the perfect cell's highest level, moved by r²SCAN's step from its k-point to the true top, and the gap of 3.4 eV is HSE06's by our DFT code. These values leave out spin–orbit coupling, which hardly changes the ground state's gap.", "As the Fermi level rises through the gap, the defect's charge seems to go from +2 to +1, then 0. (+2/+1) isn't settled: at a charge of +1, the study in r²SCAN, with self-interaction taken out, traps its electron, and the hybrid binds it less than that study does, and by under 0.6 eV if at all, on a structure from that study. (+1/0) isn't settled: at a charge of +1, the study in r²SCAN, with self-interaction taken out, traps its electron, and the hybrid binds it less than that study does, and by under 0.6 eV if at all, on a structure from that study. It isn't known whether the defect can turn negative.", "Counting from the valence-band top, the study from r²SCAN's energies, in the same gap, has (+2/+1) at 3.07 eV; (+1/0) not settled. That study's energy at a charge of +1 isn't plain r²SCAN's, whose self-interaction tends to spread a carrier. The trapped electron's energy is taken from its orbital, as calculated in the same structure without that carrier.", "At a charge of +2, its 3 nearest Ti (at first 1.96 to 2.02 Å away) move about 0.25 Å outwards.", "With self-interaction taken out, the study in r²SCAN traps an electron 0.31 eV from the conduction-band bottom, at a charge of +1. Methods can differ by half an eV or more on such a carrier, even on one structure.", "These further numbers aren't settled. A state at a charge of +1 isn't counted, since a carrier is bound less than in r²SCAN with its self-interaction taken out. If it is counted, then by HSE06's own states, at +2 and +1, (+2/+1) lies 0.27 eV below the conduction-band bottom."]}, "run_times": {"this_property": ["Our DFT code, r²SCAN single point (12 atoms, 4×4×4 k-mesh): 6 s on 4 vCPUs (AMD EPYC).", "Our DFT code, HSE06 single point (12 atoms, 4×4×4 k-mesh): 13 s on 16 vCPUs (AMD EPYC).", "Our DFT code, r²SCAN single point with band energies (12 atoms, 192 k-points, bands at 4 k-points): 7 s on 4 vCPUs (AMD EPYC).", "Our DFT code, r²SCAN DFPT Γ-point phonons, permittivity and Born charges with their ground state (12 atoms, 108 k-points, 108-point k-mesh for the density and further k-points of its own for the field's response): 26 s on 16 vCPUs (AMD EPYC).", "pydefect, finite-size charge corrections, 12 runs: 2 to 4 s each on 4 vCPUs, summing to 28 s.", "Its runs, timed or not, include those on the perfect crystal, and the semilocal search for the defect's structures."]}}